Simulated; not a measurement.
{"formula": "C10H20O4", "space_group": "P-1", "property": "orbital make-up of the electronic states", "method": {"name": "r²SCAN+rVV10, with Löwdin's projections of the states", "program": "our DFT code", "known_error": "In our tests on 61 crystals, our DFT code and VASP agreed within 0.05 eV on a centre and 1 point on a share nine times in ten, but another choice of orbitals often changes a share by 10 to 60% of itself, and typically moves a centre by 0.1 eV, or by 0.3 for an early metal's d and 0.7 for a metal's p."}, "notes": ["Our DFT code projects the states on free atoms' orbitals, made orthogonal by Löwdin's method, and our own script averages over energy, so counts and shares are approximate.", "A shell's centre is the mean energy of the middle 80% of its filled states, over all its element's atoms, and its marks are the means around their 10% and 90% points. Its count includes its share of the bonds, so a formally empty shell has one too.", "Energies are from the valence-band top, and states are counted down to −12 eV. A shell may have gaps between its marks, so its centre is a mean and needn't be a level. Weight in a distant band can pull a mark far out, and the centre too.", "The shares of the highest filled and the lowest empty state are means over any states that are degenerate with them. Those within 0.3 eV can differ, since a flatter band nearby can outweigh that state.", "The rest of the states lies in shells that aren't named, such as most elements' outer s, or in no orbital, as between the atoms.", "The remaining notes are on the crystal's structure and ground state.", "In a crystal of molecules, the gap in r²SCAN+rVV10 was typically 35 to 45% narrower than by G₀W₀ in our tests."], "caution": "Some of these results are doubtful; see the notes after them.", "structure": {"cell": {"a": 5.669, "b": 5.923, "c": 17.741, "alpha": 82.4, "beta": 86.65, "gamma": 61.44}, "sites": [["C", "2i", 0.0006, 0.065, 0.3729], ["C", "2i", 0.0338, 0.3079, 0.3663], ["C", "2i", 0.0789, 0.391, 0.1572], ["C", "2i", 0.1164, 0.6321, 0.1463], ["C", "2i", 0.1548, 0.1247, 0.8501], ["C", "2i", 0.1527, 0.3393, 0.2886], ["C", "2i", 0.2395, 0.4554, 0.6251], ["C", "2i", 0.2287, 0.2783, 0.4276], ["C", "2i", 0.2512, 0.641, 0.0697], ["C", "2i", 0.2942, 0.6063, 0.2118], ["H", "2i", 0.078, 0.9631, 0.5709], ["H", "2i", 0.0686, 0.5914, 0.8834], ["H", "2i", 0.1234, 0.9566, 0.8493], ["H", "2i", 0.1392, 0.9187, 0.6699], ["H", "2i", 0.1394, 0.6208, 0.0251], ["H", "2i", 0.1915, 0.8922, 0.3658], ["H", "2i", 0.1509, 0.2502, 0.4838], ["H", "2i", 0.2216, 0.2785, 0.6309], ["H", "2i", 0.2565, 0.1466, 0.7977], ["H", "2i", 0.2705, 0.2194, 0.1478], ["H", "2i", 0.2554, 0.45, 0.4244], ["H", "2i", 0.2764, 0.0049, 0.9584], ["H", "2i", 0.3213, 0.4772, 0.5689], ["H", "2i", 0.308, 0.7839, 0.2133], ["H", "2i", 0.3524, 0.17, 0.2819], ["H", "2i", 0.3819, 0.4358, 0.6676], ["H", "2i", 0.4257, 0.1106, 0.4219], ["H", "2i", 0.4096, 0.8759, 0.0725], ["H", "2i", 0.4556, 0.4776, 0.0709], ["H", "2i", 0.4985, 0.4459, 0.2062], ["O", "2i", 0.0201, 0.6423, 0.769], ["O", "2i", 0.1833, 0.5632, 0.2827], ["O", "2i", 0.2539, 0.8803, 0.0491], ["O", "2i", 0.3263, 0.0829, 0.9118]], "relaxed_in": "r²SCAN+rVV10", "starting_structure": "a measured one from the Crystallography Open Database"}, "values": {"filled_shells": {"C 2p": {"electrons_per_atom": 2.9, "centre_eV": -4.22, "lower_mark_eV": -8.6, "upper_mark_eV": -1.3}, "H 1s": {"electrons_per_atom": 0.7, "centre_eV": -4.89, "lower_mark_eV": -11.1, "upper_mark_eV": -1.4}, "O 2p": {"electrons_per_atom": 4.6, "centre_eV": -3.38, "lower_mark_eV": -8.3, "upper_mark_eV": -0.2}}, "shares_within_0.3_eV_of_the_valence_band_top_percent": {"O 2p": 68, "C 2p": 18, "H 1s": 13, "the rest": 2}, "shares_within_0.3_eV_of_the_conduction_band_bottom_percent": {"H 1s": 38, "C 2p": 25, "O 2p": 2, "the rest": 35}, "shares_of_the_highest_filled_state_percent": {"O 2p": 71, "C 2p": 21, "H 1s": 7, "the rest": 1}, "shares_of_the_lowest_empty_state_percent": {"H 1s": 40, "C 2p": 25, "O 2p": 2, "the rest": 33}}, "ground_state": {"method": "r²SCAN+rVV10", "program": "our DFT code", "energy_above_hull_meV_per_atom": 137, "magnetic_order": "none"}, "notes_on_the_results": {"notes": ["What a shell has below the lowest energy that is counted, as in the 2s bands of N, O and F, is left out, so its count can be short. That limit may run through a band here, so the marks and centres of H 1s may depend on it.", "The remaining notes are on the crystal's structure and ground state.", "Its volume ends 8% smaller than in the measured structure from which it began. The calculation leaves out thermal and zero-point expansion."]}, "run_times": {"this_property": ["Our DFT code, r²SCAN+rVV10 single point with density of states (68 atoms, 75 k-points, 484-point k-mesh for the density of states): 2.4 min on 16 vCPUs (Intel Xeon)."]}}